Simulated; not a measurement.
{"formula": "MnC4N6", "space_group": "Pnnm", "property": "dielectric response", "method": {"name": "r²SCAN finite displacements for the vibrations and the Born charges, by forces and Berry phases, and HSE06 perturbation theory for the electronic permittivity, at 0 K, in its magnetic order", "program": "dft", "known_error": "In our tests of this method on magnetic insulators in which HSE06 gave a value, most of them with a U, the electronic permittivity was typically 5% from the measured one (12 crystals, whose mean errors reached 10%), and the static one typically 7% (15, many measured at room temperature, whose mean errors reached 21%)."}, "notes": ["Perturbation theory here doesn't take r²SCAN with spin, so the electronic permittivity is HSE06's, on the same structure.", "The indices and the reflectance, at normal incidence, hold well below the gap and above the vibrations, and the polarisability is by Clausius and Mossotti's relation. A single permittivity is a mean over directions, and the single index and the reflectance follow from the mean electronic permittivity. The principal indices are listed lowest first, and the birefringence is their spread.", "Tensors have x along a and y in the plane of a and b, and a Born tensor is that of the atom at its site's listed position, with a row for each direction of the field. An element's sites are numbered in the structure's order.", "The listed frequencies are harmonic, at Γ and transverse, with each degenerate set given once. Stability away from Γ wasn't calculated.", "The remaining notes are on the crystal's structure and ground state.", "r²SCAN can choose the wrong magnetic order, or give one to a crystal that really has none."], "caution": "The crystal's structure or ground state is in some doubt; see the notes after the results.", "structure": {"cell": {"a": 6.195, "b": 7.284, "c": 7.545}, "sites": [["Mn", "2a", 0, 0, 0], ["C", "8h", 0.2459, 0.3488, 0.1503], ["N", "4g", 0.1812, 0.2807, 0], ["N", "8h", 0.2072, 0.899, 0.2084]], "relaxed_in": "r²SCAN", "starting_structure": "a measured one from the Crystallography Open Database"}, "values": {"static_permittivity": 4.66, "electronic_permittivity": 2.7, "ionic_permittivity": 1.96, "refractive_index": 1.64, "principal_refractive_indices": [1.468, 1.498, 1.923], "birefringence": 0.455, "reflectance_below_the_gap": 0.059, "electronic_polarisability_Å3_per_formula_unit": 14.7, "static_permittivity_tensor": [[3.71, 0, 0], [0, 4.24, 0], [0, 0, 6.02]], "electronic_permittivity_tensor": [[2.15, 0, 0], [0, 2.24, 0], [0, 0, 3.7]], "born_charges_e": [{"site": "Mn", "mean": 2.72, "tensor": [[2.33, 0.25, 0], [-0.12, 2.51, 0], [0, 0, 3.31]]}, {"site": "C", "mean": 1.27, "tensor": [[0.44, 0.15, 0.7], [0.14, 0.49, 0.86], [0.7, 0.9, 2.87]]}, {"site": "N1", "mean": -1.63, "tensor": [[-0.6, -0.53, 0], [-0.42, -0.88, 0], [0, 0, -3.43]]}, {"site": "N2", "mean": -1.13, "tensor": [[-0.72, 0.09, -0.41], [0.18, -0.68, 0.44], [-0.54, 0.46, -1.98]]}], "infrared_active_frequencies_cm-1": [84, 101, 110, 123, 145, 160, 164, 164, 225, 226, 234, 252, 291, 512, 523, 524, 534, 678, 680, 976, 979, 1382, 2248, 2300, 2305], "permittivity_that_each_adds": [0.04, 0.01, 0.04, 0.0, 0.06, 0.21, 0.35, 0.54, 0.02, 0.1, 0.07, 0.03, 0.27, 0.02, 0.01, 0.02, 0.0, 0.01, 0.01, 0.0, 0.01, 0.02, 0.1, 0.01, 0.01], "other_optical_frequencies_cm-1": [39, 47, 51, 81, 102, 113, 117, 122, 123, 173, 177, 195, 196, 199, 245, 250, 262, 301, 505, 506, 509, 526, 527, 527, 528, 534, 682, 685, 978, 983, 1381, 1382, 1387, 2239, 2240, 2284, 2303, 2325], "highest_polar_longitudinal_frequency_cm-1": 2343}, "ground_state": {"method": "r²SCAN", "program": "dft", "energy_above_hull_meV_per_atom": 301, "magnetic_order": "antiferromagnetic"}, "notes_on_the_results": {"notes": ["Of the 1.96 that the ions add to the mean permittivity, 0.54 comes from the vibration at 164 cm⁻¹ (kinetic energy 58% Mn and 37% N), 0.35 from that at 164 cm⁻¹ (51% N, 34% Mn and 15% C) and 0.27 from that at 291 cm⁻¹ (49% N, 36% Mn and 15% C). The lowest vibration that adds 0.1 or more is at 160 cm⁻¹ (86% N and 10% Mn), and adds 0.21. The polar vibrations' mean frequency, weighted by what each adds and taken over inverse squares, is 190 cm⁻¹. That leaves out those under 145 cm⁻¹, which together add only 0.10.", "The lowest optical vibration's kinetic energy is 74% N and 26% C, and the highest one's 66% C and 34% N.", "The structure's symmetry forbids piezoelectricity.", "For comparison, the crystal was relaxed again and calculated wholly in PBEsol, with a U of 3.9 eV on Mn. Its volume there is 9.4% larger, and its space group is P4_2/mnm. Its gap on the k-mesh is then 4.09 eV. That gives a mean electronic permittivity of 2.69 and a static one of 4.57, with the lowest vibration at 26 cm⁻¹. That relaxation, and any run in PBEsol with phonons or Berry phases, count in this record's times, but not in its values.", "The remaining notes are on the crystal's structure and ground state.", "Without a U, the gap in r²SCAN of a compound with moments on an open d shell can be several times too narrow."]}, "run_times": {"this_property": ["r²SCAN finite-difference Γ-point phonons with their ground state (22 atoms, 48 k-points, spin-polarised): 8.9 min on 16 vCPUs (Intel Xeon).", "r²SCAN single point with Berry-phase polarisation, 19 runs (22 atoms, 80 k-points, spin-polarised): 16 to 42 s each on 16 vCPUs (Intel Xeon), summing to 9.0 min.", "HSE06 single point (22 atoms, 3×3×3 k-mesh, spin-polarised): 61 s on 16 vCPUs (Intel Xeon).", "HSE06 DFPT permittivity and Born charges with their ground state (22 atoms, 3×3×3 k-mesh, further k-points of its own for the field's response, spin-polarised): 6.1 min on 32 vCPUs (Intel Xeon).", "PBEsol+U single point (22 atoms, 36 k-points, spin-polarised): 14 s on 4 vCPUs (Intel Xeon).", "PBEsol+U relaxation, 3 runs (22 atoms, spin-polarised): from 12 s (36 k-points, 2 steps) to 27 s (36 k-points, 12 steps) on 16 vCPUs (Intel Xeon), summing to 59 s.", "PBEsol+U single point with band energies, 3 runs (22 atoms, 96 k-points, spin-polarised): from 17 s (bands at 13 k-points) to 30 s (bands at 50 k-points) on 16 vCPUs (Intel Xeon), summing to 68 s.", "PBEsol+U DFPT Γ-point phonons, permittivity and Born charges with their ground state (22 atoms, 36 k-points, further k-points of its own for the field's response, spin-polarised): 2.1 min on 16 vCPUs (Intel Xeon).", "Together these used 9.4 vCPU-hours."]}}